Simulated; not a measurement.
{"formula": "BaZn(SeO3)2", "space_group": "P2_1/c", "property": "lattice thermal conductivity", "of": {"temperature_K": 600}, "method": {"name": "the phonons' Boltzmann equation with three-phonon, four-phonon and isotope scattering, and wave-like tunnelling between branches, on forces from r²SCAN", "program": "The DFT code, phono3py 4.13 and FourPhonon 1.3, with our own scripts for the force constants", "known_error": "In our tests near 300 K, some in PBEsol, crystals that were too anharmonic for this method or had imaginary modes came out at 0.3 to 4 times the measured value."}, "notes": ["The crystal is taken as perfectly ordered, and any mixing of its elements on one kind of site, as in a solid solution, would usually lower the conductivity, and greatly if their masses differ widely.", "An element's sites are numbered in the order in which the structure lists them.", "Wavevectors q are in the reciprocal axes of the conventional cell.", "The remaining notes are on the crystal's structure and ground state.", "The gap in r²SCAN is typically 20 to 30% too narrow, by our tests."], "caution": "Some of these results are doubtful; see the notes after them.", "values": {"conductivity_W_per_m_K": null}, "structure": {"cell": {"a": 5.552, "b": 16.6, "c": 8.53, "beta": 123.26}, "sites": [["Ba", "4e", 0.0237, 0.2186, 0.1482], ["Zn", "4e", 0.2616, 0.0806, 0.9044], ["Se", "4e", 0.2852, 0.5661, 0.1701], ["Se", "4e", 0.4508, 0.6326, 0.8362], ["O", "4e", 0.0849, 0.6491, 0.6904], ["O", "4e", 0.1079, 0.6533, 0.1036], ["O", "4e", 0.191, 0.5298, 0.3184], ["O", "4e", 0.3667, 0.0928, 0.1638], ["O", "4e", 0.4548, 0.2179, 0.5408], ["O", "4e", 0.4563, 0.1521, 0.8225]], "relaxed_in": "r²SCAN", "starting_structure": "a calculated one from the Materials Project"}, "ground_state": {"method": "r²SCAN", "program": "dft", "energy_above_hull_meV_per_atom": 0, "magnetic_order": "none"}, "notes_on_the_results": {"notes": ["The conductivity isn't settled, since at 600 K the calculated widths of its phonons are on average 17.6% of their frequencies, counting none as over 100%, and we trust this perturbation theory only up to 8%. Without four-phonon scattering, whose calculated rates are unsure once they are so high, the mean width would be 7.5%. The fitted force constants give no imaginary phonon.", "The solution itself came to 0.60 W/(m K), as a mean over directions. That and the figures below may be far off, and count as no values. In our tests, crystals that were too anharmonic mostly came out at 0.4 to 0.9 times their measured conductivities, but CuI at 4 times. The force constants were fitted to the forces in 70 randomly displaced supercells, with Born charges found by perturbation theory with r²SCAN.", "By direction, the solution came to 0.70 W/(m K) along a, 0.51 along b and 0.61 along c, and its principal values are 0.51, 0.60 and 0.70. The lowest lies along b.", "The heat capacity is 2.34 MJ/(m³ K). In displacements as large as classical thermal motion's, the cubic forces are 24% of the harmonic ones. The strongest bonds set that figure, which says little of a loosely held atom. Over all the modes, most of which carry little heat, the phonons' widths are on average 17.6% of their frequencies, and would be 7.5% without four-phonon scattering. Four-phonon collisions make 47% of the scattering of those that carry the heat.", "Half of the heat is carried by phonons below 34 cm⁻¹, and nine tenths below 355, in a spectrum that reaches 862 and whose widest gap runs from 510 to 671. Half is carried by free paths of over 1.8 nm, in modes that hold 0.87% of the heat capacity. Half is carried by phonons that are faster than 1.5 km/s, and half by those that live longer than 1.2 ps. These medians follow whichever modes still carry the heat, so more scattering can raise them.", "By frequency, in steps of 100 cm⁻¹ from zero, the shares of the heat are 78, 8, 4, 1, 1, 0 and 3%, with 4% above 700. By branch, counted from the lowest at each wavevector, the first 6 carry 23, 23, 8, 7, 3 and 3%, and the other 114 together 33%.", "These are the 8 modes with the largest shares of the heat on this mesh of 105 wavevectors, each with its number of equivalent wavevectors, its frequency, speed and lifetime, and their joint share: branch 2 at q = (0, 0, 1/5), ×2, 20 cm⁻¹, 2.2 km/s, 5.6 ps, 4.5%; branch 2 at q = (1/7, 0, −1/5), ×2, 20 cm⁻¹, 2.1 km/s, 5.1 ps, 3.9%; branch 2 at q = (0, 1/3, 0), ×2, 12 cm⁻¹, 1.7 km/s, 9.1 ps, 3.4%; branch 1 at q = (1/7, 0, −1/5), ×2, 18 cm⁻¹, 2.0 km/s, 4.7 ps, 3.1%; branch 1 at q = (0, 1/3, 1/5), ×4, 19 cm⁻¹, 1.7 km/s, 3.5 ps, 2.8%; branch 2 at q = (1/7, 1/3, −1/5), ×4, 23 cm⁻¹, 1.8 km/s, 3.0 ps, 2.7%; branch 1 at q = (1/7, 0, 0), ×2, 18 cm⁻¹, 1.8 km/s, 4.4 ps, 2.5%; branch 1 at q = (1/7, 1/3, 0), ×4, 21 cm⁻¹, 1.6 km/s, 3.3 ps, 2.3%. The modes nearest Γ also stand for the longer waves that the mesh misses, so their shares, and those of the lowest frequencies, depend on the mesh. The four-phonon rates are sampled at random, so the lifetime and share of a mode that is scattered mostly that way can be far off.", "It would be 27% higher without four-phonon scattering, the same with one isotope of each element, and the same by relaxation times, which treat every collision as resisting the flow. Tunnelling between modes gives 77% of it, or 0.46 W/(m K), which is left out of the shares of the heat above. Our own correction for the longest sound waves, which phono3py's mesh samples poorly, gives 4% of the conductivity. In grains of 100 nm, whose walls scatter every phonon, it is 0.60 W/(m K), or 100% as much. That includes 0.46 W/(m K) of tunnelling, which was calculated again with the walls' scattering added to the modes' widths. Of the heat in those grains, tunnelling aside, half is carried below 36 cm⁻¹ and nine tenths below 365, and the lowest three branches carry 52%. With tunnelling, the conductivity within such a grain is 0.69 W/(m K) along a, 0.50 along b and 0.60 along c. Tunnelling isn't calculated again for the mean values without four-phonon scattering and with one isotope of each element, but is held at 0.46 W/(m K).", "By the fitted force constants, the lowest optical mode at Γ is 23 cm⁻¹, with 33% of its kinetic energy on Ba, 30% on Se (20% on Se2 and 11% on Se1), 20% on O and 17% on Zn; and the lowest mode of the waves that double the cell, at q = (0, 1/2, 0), is 16 cm⁻¹, moving the atoms mostly along a, with 32% of its kinetic energy on Se (18% on Se2 and 14% on Se1), 32% on Ba, 21% on O and 15% on Zn. Under 40 cm⁻¹ the fit can be off by tens of cm⁻¹, and can hide a weak instability. A mode can be low because its atoms are heavy, so these shares needn't show which atom is held most loosely.", "At 600 K its phonons are strongly damped. Heat then also shifts their frequencies, which is left out, and can change the value by a third or more.", "A separate calculation of its harmonic spectrum, by frozen waves, found no imaginary mode at its own wavevectors.", "The remaining notes are on the crystal's structure and ground state.", "Learned potentials relaxed some other structures of this formula and put them higher, and DFT didn't calculate them, so one may still be lower."]}, "run_times": {"this_property": ["Drawing of randomly displaced supercells: 7 s on 4 vCPUs (AMD EPYC).", "r²SCAN single point, 74 runs: from 14 s (120 atoms, 2 k-points) to 54 s (200 atoms, 3 k-points) on 16 vCPUs, summing to 33 min.", "r²SCAN DFPT permittivity and Born charges with their ground state (40 atoms, 16 k-points, further k-points of its own for the field's response): 46 s on 16 vCPUs (AMD EPYC).", "phono3py and FourPhonon, phonon Boltzmann transport with three-phonon scattering and randomly sampled four-phonon processes, after a fit of force constants to given forces (40 atoms, 105 three-phonon q-points): 15 min on 16 vCPUs (AMD EPYC).", "Together these used 13 vCPU-hours."]}}